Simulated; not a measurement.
{"material": "amorphous Ga₀.₆Nb₀.₄O₁.₉ on 4H-SiC", "family": "amorphous insulators on GaN and silicon carbide", "design": {"channel": "4H-SiC", "host": "Ga", "guest": "Nb", "share": 0.4, "nitrogen": 0}, "what": "one periodic stack of amorphous Ga₀.₆Nb₀.₄O₁.₉ and 4H-SiC(0001), with two interfaces", "formula": "Ga22Nb14C120H24O80Si120", "method": "Quenched from the melt with the learned potential PET-MAD, and partly relaxed in r²SCAN with the channel's inner planes held. The barriers use this stack's line-up, HSE06 edges for the channel, and dielectric-dependent PBE0 edges for the vibrating glass. The channel is two mirrored halves, whose backs are capped with hydrogen and face each other across a gap.", "check_against_measurements": {"summary": "Barriers for holes were compared with 18 photoemission values from three groups, mostly of simple oxides on GaN. A change of insulator within one group's values was 0.63 eV off, against 1.03 eV for predicting no change, but among the metal oxides alone it was hardly better than predicting no change. Barriers for electrons failed the same check (1.6 eV off, no better than no change), and oxynitrides, the interface's own dipole and the other properties are unchecked.", "properties": {"barrier for holes": {"bar": "missed, with an error in a change of 0.63 eV, where 0.5 was allowed and predicting no change gives 1.03", "least_change_taken_as_resolved": "0.65 eV"}}, "failed": {"barrier for electrons": "an error in a change of 1.63 eV, against a bar of 0.50 and 1.60 for predicting no change"}}, "known_limit": "Against 12 measured cases on GaN and SiC, ten of this method's conduction edges were within about 0.8 eV, as often high as low. MgO's was about 3 eV too low, and that of an oxide of Al and Ti 1.5 eV too high. So a change in the barrier for electrons between insulators was no better than predicting none.", "caveats": ["By our own rule, a cell is partly crystallised if its cations' strongest Bragg peak is over half a perfect crystal's. Glassy ones have 0.15 to 0.4 of it, and some lie between.", "The hybrid's gaps of these glasses can miss those of real films by about 2 eV either way. Silica's is 9.9 eV against a measured 8.9 (Afanas'ev and Stesmans, 2000), and MgO's barriers on GaN are 2.3 eV for holes and 0.1 for electrons, against a measured 1.2 and 2.8 (Supardan and colleagues, 2019)."], "quench_ps": 14.4, "partly_crystallised": false, "strongest_bragg_peak_of_the_cations": 0.189, "barriers_ev": {"electrons": -0.121, "holes": 2.66}, "r2scan_gap_at_one_k_point_ev": 1.873, "largest_force_left_ev_angstrom": 0.23, "structure_from_learned_potential": {"lattice_angstrom": [[9.228, 5.328, 0.0], [-9.228, 5.328, 0.0], [0.0, 0.0, 46.072]], "sites_fractional": [["Si", 0.9983, 0.4996, 0.5931], ["Si", 0.1607, 0.8299, 0.5958], ["Si", 0.9985, 0.0033, 0.5953], ["Si", 0.1669, 0.3332, 0.5937], ["Si", 0.3286, 0.6614, 0.596], ["Si", 0.332, 0.1663, 0.5946], ["Si", 0.4967, 0.4984, 0.5941], ["Si", 0.6671, 0.8333, 0.5968], ["Si", 0.4931, 0.9952, 0.5973], ["Si", 0.6678, 0.3363, 0.596], ["Si", 0.8285, 0.6643, 0.5941], ["Si", 0.8343, 0.1705, 0.5962], ["C", 0.166, 0.6678, 0.5812], ["C", 0.3289, 0.9962, 0.5819], ["C", 0.1657, 0.1665, 0.5807], ["C", 0.3314, 0.4993, 0.5807], ["C", 0.4983, 0.8308, 0.5832], ["C", 0.5008, 0.3328, 0.5812], ["C", 0.6645, 0.6675, 0.5812], ["C", 0.8305, 0.0013, 0.582], ["C", 0.6635, 0.1655, 0.5836], ["C", 0.831, 0.4997, 0.5803], ["C", 0.9969, 0.8333, 0.5822], ["C", 0.9994, 0.3325, 0.5804], ["Si", 0.167, 0.6674, 0.5403], ["Si", 0.3324, 0.9988, 0.5407], ["Si", 0.1664, 0.1666, 0.5401], ["Si", 0.3329, 0.5, 0.54], ["Si", 0.4999, 0.8329, 0.5413], ["Si", 0.5005, 0.3332, 0.5404], ["Si", 0.6663, 0.6673, 0.5403], ["Si", 0.8324, 0.0003, 0.5408], ["Si", 0.6659, 0.1663, 0.5413], ["Si", 0.8324, 0.4997, 0.5399], ["Si", 0.9998, 0.8335, 0.5406], ["Si", 0.9997, 0.3327, 0.54], ["C", 0.1667, 0.5, 0.5266], ["C", 0.3333, 0.8333, 0.5266], ["C", 0.1667, 1.0, 0.5266], ["C", 0.3333, 0.3333, 0.5266], ["C", 0.5, 0.6667, 0.5266], ["C", 0.5, 0.1667, 0.5266], ["C", 0.6667, 0.5, 0.5266], ["C", 0.8333, 0.8333, 0.5266], ["C", 0.6667, 1.0, 0.5266], ["C", 0.8333, 0.3333, 0.5266], ["C", 0.0, 0.6667, 0.5266], ["C", 0.0, 0.1667, 0.5266], ["Si", 0.1667, 0.5, 0.4855], ["Si", 0.3333, 0.8333, 0.4855], ["Si", 0.1667, 1.0, 0.4855], ["Si", 0.3333, 0.3333, 0.4855], ["Si", 0.5, 0.6667, 0.4855], ["Si", 0.5, 0.1667, 0.4855], ["Si", 0.6667, 0.5, 0.4855], ["Si", 0.8333, 0.8333, 0.4855], ["Si", 0.6667, 1.0, 0.4855], ["Si", 0.8333, 0.3333, 0.4855], ["Si", 0.0, 0.6667, 0.4855], ["Si", 0.0, 0.1667, 0.4855], ["C", 0.1667, 0.6667, 0.4718], ["C", 0.3333, 0.0, 0.4718], ["C", 0.1667, 0.1667, 0.4718], ["C", 0.3333, 0.5, 0.4718], ["C", 0.5, 0.8333, 0.4718], ["C", 0.5, 0.3333, 0.4718], ["C", 0.6667, 0.6667, 0.4718], ["C", 0.8333, 0.0, 0.4718], ["C", 0.6667, 0.1667, 0.4718], ["C", 0.8333, 0.5, 0.4718], ["C", 0.0, 0.8333, 0.4718], ["C", 0.0, 0.3333, 0.4718], ["Si", 0.1667, 0.6667, 0.4308], ["Si", 0.3333, 0.0, 0.4308], ["Si", 0.1667, 0.1667, 0.4308], ["Si", 0.3333, 0.5, 0.4308], ["Si", 0.5, 0.8333, 0.4308], ["Si", 0.5, 0.3333, 0.4308], ["Si", 0.6667, 0.6667, 0.4308], ["Si", 0.8333, 0.0, 0.4308], ["Si", 0.6667, 0.1667, 0.4308], ["Si", 0.8333, 0.5, 0.4308], ["Si", 0.0, 0.8333, 0.4308], ["Si", 0.0, 0.3333, 0.4308], ["C", 1.0, 0.5, 0.4173], ["C", 0.1667, 0.8333, 0.4173], ["C", 0.0, 0.0, 0.4173], ["C", 0.1667, 0.3333, 0.4173], ["C", 0.3333, 0.6667, 0.4173], ["C", 0.3333, 0.1667, 0.4173], ["C", 0.5, 0.5, 0.4173], ["C", 0.6667, 0.8333, 0.4173], ["C", 0.5, 1.0, 0.4173], ["C", 0.6667, 0.3333, 0.4173], ["C", 0.8333, 0.6667, 0.4173], ["C", 0.8333, 0.1667, 0.4173], ["Si", 1.0, 0.5, 0.3762], ["Si", 0.1667, 0.8333, 0.3762], ["Si", 0.0, 0.0, 0.3762], ["Si", 0.1667, 0.3333, 0.3762], ["Si", 0.3333, 0.6667, 0.3762], ["Si", 0.3333, 0.1667, 0.3762], ["Si", 0.5, 0.5, 0.3762], ["Si", 0.6667, 0.8333, 0.3762], ["Si", 0.5, 1.0, 0.3762], ["Si", 0.6667, 0.3333, 0.3762], ["Si", 0.8333, 0.6667, 0.3762], ["Si", 0.8333, 0.1667, 0.3762], ["C", 0.1667, 0.6667, 0.3625], ["C", 0.3333, 0.0, 0.3625], ["C", 0.1667, 0.1667, 0.3625], ["C", 0.3333, 0.5, 0.3625], ["C", 0.5, 0.8333, 0.3625], ["C", 0.5, 0.3333, 0.3625], ["C", 0.6667, 0.6667, 0.3625], ["C", 0.8333, 0.0, 0.3625], ["C", 0.6667, 0.1667, 0.3625], ["C", 0.8333, 0.5, 0.3625], ["C", 0.0, 0.8333, 0.3625], ["C", 0.0, 0.3333, 0.3625], ["H", 0.1667, 0.6667, 0.3393], ["H", 0.3333, 0.0, 0.3393], ["H", 0.1667, 0.1667, 0.3393], ["H", 0.3333, 0.5, 0.3393], ["H", 0.5, 0.8333, 0.3393], ["H", 0.5, 0.3333, 0.3393], ["H", 0.6667, 0.6667, 0.3393], ["H", 0.8333, 0.0, 0.3393], ["H", 0.6667, 0.1667, 0.3393], ["H", 0.8333, 0.5, 0.3393], ["H", 0.0, 0.8333, 0.3393], ["H", 0.0, 0.3333, 0.3393], ["Si", 0.0046, 0.5048, 0.9976], ["Si", 0.1682, 0.8372, 0.9989], ["Si", 0.0023, 0.0017, 0.0002], ["Si", 0.1705, 0.3354, 0.0007], ["Si", 0.3376, 0.6674, 0.0005], ["Si", 0.3321, 0.1639, 0.0007], ["Si", 0.5016, 0.4974, 0.0015], ["Si", 0.6617, 0.8299, 0.0006], ["Si", 0.5032, 0.0035, 0.9992], ["Si", 0.6682, 0.3329, 0.9994], ["Si", 0.8323, 0.6733, 0.9977], ["Si", 0.8403, 0.17, 0.998], ["C", 0.1704, 0.6706, 0.0125], ["C", 0.3343, 0.9997, 0.0135], ["C", 0.1665, 0.1666, 0.0142], ["C", 0.3359, 0.5013, 0.0142], ["C", 0.4998, 0.8352, 0.0137], ["C", 0.4995, 0.3308, 0.014], ["C", 0.6656, 0.666, 0.0142], ["C", 0.8334, 0.9987, 0.0125], ["C", 0.672, 0.1675, 0.0131], ["C", 0.8361, 0.5049, 0.0114], ["C", 0.0023, 0.8358, 0.0129], ["C", 0.0034, 0.3374, 0.0128], ["Si", 0.1672, 0.6675, 0.0541], ["Si", 0.3334, 0.9997, 0.0545], ["Si", 0.1663, 0.1663, 0.0549], ["Si", 0.3336, 0.5003, 0.055], ["Si", 0.4999, 0.8338, 0.0547], ["Si", 0.5, 0.3327, 0.0547], ["Si", 0.6668, 0.6664, 0.0547], ["Si", 0.8333, 0.9999, 0.0541], ["Si", 0.6681, 0.1668, 0.0541], ["Si", 0.834, 0.5011, 0.0534], ["Si", 0.0004, 0.8336, 0.0542], ["Si", 0.0, 0.3342, 0.054], ["C", 0.1667, 0.5, 0.0682], ["C", 0.3333, 0.8333, 0.0682], ["C", 0.1667, 1.0, 0.0682], ["C", 0.3333, 0.3333, 0.0682], ["C", 0.5, 0.6667, 0.0682], ["C", 0.5, 0.1667, 0.0682], ["C", 0.6667, 0.5, 0.0682], ["C", 0.8333, 0.8333, 0.0682], ["C", 0.6667, 1.0, 0.0682], ["C", 0.8333, 0.3333, 0.0682], ["C", 0.0, 0.6667, 0.0682], ["C", 0.0, 0.1667, 0.0682], ["Si", 0.1667, 0.5, 0.1093], ["Si", 0.3333, 0.8333, 0.1093], ["Si", 0.1667, 1.0, 0.1093], ["Si", 0.3333, 0.3333, 0.1093], ["Si", 0.5, 0.6667, 0.1093], ["Si", 0.5, 0.1667, 0.1093], ["Si", 0.6667, 0.5, 0.1093], ["Si", 0.8333, 0.8333, 0.1093], ["Si", 0.6667, 1.0, 0.1093], ["Si", 0.8333, 0.3333, 0.1093], ["Si", 0.0, 0.6667, 0.1093], ["Si", 0.0, 0.1667, 0.1093], ["C", 0.1667, 0.6667, 0.123], ["C", 0.3333, 0.0, 0.123], ["C", 0.1667, 0.1667, 0.123], ["C", 0.3333, 0.5, 0.123], ["C", 0.5, 0.8333, 0.123], ["C", 0.5, 0.3333, 0.123], ["C", 0.6667, 0.6667, 0.123], ["C", 0.8333, 0.0, 0.123], ["C", 0.6667, 0.1667, 0.123], ["C", 0.8333, 0.5, 0.123], ["C", 0.0, 0.8333, 0.123], ["C", 0.0, 0.3333, 0.123], ["Si", 0.1667, 0.6667, 0.164], ["Si", 0.3333, 0.0, 0.164], ["Si", 0.1667, 0.1667, 0.164], ["Si", 0.3333, 0.5, 0.164], ["Si", 0.5, 0.8333, 0.164], ["Si", 0.5, 0.3333, 0.164], ["Si", 0.6667, 0.6667, 0.164], ["Si", 0.8333, 0.0, 0.164], ["Si", 0.6667, 0.1667, 0.164], ["Si", 0.8333, 0.5, 0.164], ["Si", 0.0, 0.8333, 0.164], ["Si", 0.0, 0.3333, 0.164], ["C", 1.0, 0.5, 0.1775], ["C", 0.1667, 0.8333, 0.1775], ["C", 0.0, 0.0, 0.1775], ["C", 0.1667, 0.3333, 0.1775], ["C", 0.3333, 0.6667, 0.1775], ["C", 0.3333, 0.1667, 0.1775], ["C", 0.5, 0.5, 0.1775], ["C", 0.6667, 0.8333, 0.1775], ["C", 0.5, 1.0, 0.1775], ["C", 0.6667, 0.3333, 0.1775], ["C", 0.8333, 0.6667, 0.1775], ["C", 0.8333, 0.1667, 0.1775], ["Si", 1.0, 0.5, 0.2186], ["Si", 0.1667, 0.8333, 0.2186], ["Si", 0.0, 0.0, 0.2186], ["Si", 0.1667, 0.3333, 0.2186], ["Si", 0.3333, 0.6667, 0.2186], ["Si", 0.3333, 0.1667, 0.2186], ["Si", 0.5, 0.5, 0.2186], ["Si", 0.6667, 0.8333, 0.2186], ["Si", 0.5, 1.0, 0.2186], ["Si", 0.6667, 0.3333, 0.2186], ["Si", 0.8333, 0.6667, 0.2186], ["Si", 0.8333, 0.1667, 0.2186], ["C", 0.1667, 0.6667, 0.2323], ["C", 0.3333, 0.0, 0.2323], ["C", 0.1667, 0.1667, 0.2323], ["C", 0.3333, 0.5, 0.2323], ["C", 0.5, 0.8333, 0.2323], ["C", 0.5, 0.3333, 0.2323], ["C", 0.6667, 0.6667, 0.2323], ["C", 0.8333, 0.0, 0.2323], ["C", 0.6667, 0.1667, 0.2323], ["C", 0.8333, 0.5, 0.2323], ["C", 0.0, 0.8333, 0.2323], ["C", 0.0, 0.3333, 0.2323], ["H", 0.1667, 0.6667, 0.2555], ["H", 0.3333, 0.0, 0.2555], ["H", 0.1667, 0.1667, 0.2555], ["H", 0.3333, 0.5, 0.2555], ["H", 0.5, 0.8333, 0.2555], ["H", 0.5, 0.3333, 0.2555], ["H", 0.6667, 0.6667, 0.2555], ["H", 0.8333, 0.0, 0.2555], ["H", 0.6667, 0.1667, 0.2555], ["H", 0.8333, 0.5, 0.2555], ["H", 0.0, 0.8333, 0.2555], ["H", 0.0, 0.3333, 0.2555], ["O", 0.1758, 0.171, 0.9189], ["Nb", 0.3592, 0.6375, 0.8406], ["Ga", 0.0056, 0.1691, 0.6514], ["Nb", 0.2525, 0.3283, 0.8826], ["Nb", 0.0804, 0.1818, 0.8086], ["O", 0.4542, 0.7857, 0.8658], ["O", 0.3181, 0.1507, 0.965], ["O", 0.4887, 0.3378, 0.6801], ["O", 0.1524, 0.1825, 0.6797], ["O", 0.3966, 0.775, 0.8041], ["O", 0.3647, 0.9607, 0.8472], ["O", 0.7357, 0.2677, 0.914], ["O", 0.4804, 0.2549, 0.9183], ["O", 0.869, 0.7237, 0.7597], ["O", 0.1656, 0.8375, 0.9619], ["Nb", 0.7598, 0.1232, 0.7678], ["O", 0.8172, 0.6561, 0.6299], ["O", 0.2899, 0.0093, 0.6812], ["Ga", 0.6362, 0.3485, 0.8944], ["O", 0.5422, 0.0182, 0.9057], ["O", 0.624, 0.7212, 0.7734], ["O", 0.2543, 0.4911, 0.8701], ["O", 0.9119, 0.5566, 0.6758], ["Ga", 0.0323, 0.2016, 0.9424], ["Ga", 0.4963, 0.4819, 0.7042], ["O", 0.3346, 0.1632, 0.629], ["O", 0.5675, 0.9657, 0.7654], ["O", 0.2534, 0.963, 0.9052], ["O", 0.8088, 0.9954, 0.9163], ["Ga", 0.23, 0.4906, 0.6563], ["Ga", 0.3165, 0.183, 0.6666], ["O", 0.3541, 0.6626, 0.7417], ["O", 0.2966, 0.9978, 0.7882], ["Ga", 0.9729, 0.7289, 0.6563], ["O", 0.8654, 0.1741, 0.9629], ["O", 0.9032, 0.1736, 0.7996], ["Nb", 0.8725, 0.3781, 0.6615], ["O", 0.5007, 0.006, 0.9641], ["Ga", 0.3643, 0.3112, 0.9416], ["O", 0.7286, 0.2718, 0.6887], ["Nb", 0.4227, 0.9734, 0.8087], ["O", 0.7903, 0.1701, 0.8596], ["Ga", 0.3229, 0.8851, 0.6566], ["O", 0.3426, 0.6634, 0.9638], ["O", 0.8289, 0.7063, 0.9636], ["O", 0.6807, 0.8356, 0.6331], ["Ga", 0.4875, 0.7705, 0.7686], ["O", 0.4758, 0.9811, 0.6324], ["Nb", 0.6579, 0.5709, 0.7638], ["O", 0.9923, 0.4976, 0.6278], ["Ga", 0.8133, 0.8583, 0.9443], ["O", 0.9215, 0.8347, 0.6795], ["O", 0.6177, 0.1335, 0.8075], ["Nb", 0.0627, 0.8603, 0.7684], ["O", 0.8531, 0.1924, 0.632], ["O", 0.4466, 0.4766, 0.7436], ["O", 0.4676, 0.5648, 0.8266], ["O", 0.0623, 0.7334, 0.7974], ["Ga", 0.5656, 0.1646, 0.9408], ["O", 0.4933, 0.4949, 0.6289], ["O", 0.7572, 0.2695, 0.7496], ["O", 0.176, 0.8358, 0.741], ["Nb", 0.0305, 0.1272, 0.7156], ["Ga", 0.4762, 0.625, 0.9418], ["O", 0.4921, 0.4879, 0.9655], ["Ga", 0.1837, 0.6786, 0.946], ["O", 0.0399, 0.3682, 0.6729], ["O", 0.8615, 0.4095, 0.8103], ["O", 0.6656, 0.4688, 0.7297], ["O", 0.0496, 0.0074, 0.7932], ["Ga", 0.6311, 0.2819, 0.7207], ["O", 0.4185, 0.361, 0.8651], ["Nb", 0.7793, 0.6986, 0.8943], ["O", 0.8752, 0.0509, 0.6832], ["Ga", 0.4051, 0.709, 0.7024], ["O", 0.1155, 0.0316, 0.7337], ["O", 0.7694, 0.5334, 0.9052], ["O", 0.1468, 0.8184, 0.633], ["O", 0.9963, 0.0146, 0.6303], ["Nb", 0.3686, 0.8972, 0.8895], ["Ga", 0.5839, 0.4833, 0.8378], ["O", 0.7282, 0.6569, 0.8556], ["O", 0.1098, 0.4922, 0.7683], ["O", 0.156, 0.5646, 0.8299], ["Ga", 0.7357, 0.2679, 0.8344], ["O", 0.455, 0.1501, 0.7333], ["Ga", 0.1392, 0.9794, 0.9333], ["O", 0.3594, 0.4531, 0.9179], ["O", 0.6051, 0.8212, 0.6982], ["O", 0.6426, 0.8132, 0.9649], ["O", 0.313, 0.6459, 0.6312], ["O", 0.6506, 0.6182, 0.6795], ["Nb", 0.0428, 0.5474, 0.7988], ["O", 0.0108, 0.2774, 0.906], ["O", 0.1249, 0.2067, 0.8488], ["O", 0.633, 0.7037, 0.9153], ["Nb", 0.8126, 0.155, 0.8992], ["O", 0.003, 0.0067, 0.9625], ["O", 0.8613, 0.0689, 0.7426], ["Nb", 0.7464, 0.8364, 0.6718], ["O", 0.2668, 0.7203, 0.9106], ["O", 0.353, 0.5241, 0.6879], ["Ga", 0.6268, 0.4803, 0.6511], ["O", 0.0292, 0.5232, 0.9624], ["O", 0.6864, 0.3579, 0.6324], ["Ga", 0.2881, 0.0056, 0.7212], ["O", 0.1296, 0.3094, 0.7293], ["O", 0.168, 0.331, 0.6297], ["O", 0.2205, 0.3316, 0.7881], ["O", 0.1847, 0.3302, 0.9653], ["O", 0.2852, 0.7521, 0.684], ["O", 0.6482, 0.3531, 0.8545], ["Ga", 0.2591, 0.4557, 0.7534], ["O", 0.6555, 0.323, 0.965], ["O", 0.6328, 0.4749, 0.7981], ["O", 0.9502, 0.8495, 0.9129]]}, "structure_after_r2scan": {"lattice_angstrom": [[9.228, 5.328, 0.0], [-9.228, 5.328, 0.0], [0.0, 0.0, 46.072]], "sites_fractional": [["Si", 0.9986, 0.4993, 0.5926], ["Si", 0.162, 0.8296, 0.595], ["Si", 0.9992, 0.0025, 0.5953], ["Si", 0.167, 0.3319, 0.5933], ["Si", 0.3285, 0.6622, 0.5965], ["Si", 0.3318, 0.1656, 0.5947], ["Si", 0.4962, 0.4981, 0.594], ["Si", 0.6677, 0.8325, 0.597], ["Si", 0.4959, 0.9965, 0.5966], ["Si", 0.6683, 0.3362, 0.5959], ["Si", 0.8295, 0.6641, 0.594], ["Si", 0.8354, 0.1706, 0.5961], ["C", 0.1666, 0.6672, 0.5811], ["C", 0.3302, 0.9967, 0.5819], ["C", 0.166, 0.1656, 0.5806], ["C", 0.3313, 0.5, 0.581], ["C", 0.4987, 0.8303, 0.5834], ["C", 0.5004, 0.3325, 0.5814], ["C", 0.6646, 0.6667, 0.5814], ["C", 0.831, 0.0009, 0.5823], ["C", 0.6651, 0.1661, 0.5835], ["C", 0.8316, 0.4996, 0.5803], ["C", 0.9977, 0.8332, 0.5822], ["C", 0.0001, 0.3325, 0.5804], ["Si", 0.1673, 0.6672, 0.5402], ["Si", 0.3326, 0.9989, 0.5406], ["Si", 0.1665, 0.1663, 0.54], ["Si", 0.3329, 0.5003, 0.5401], ["Si", 0.4998, 0.8324, 0.5412], ["Si", 0.5006, 0.3331, 0.5404], ["Si", 0.6663, 0.667, 0.5404], ["Si", 0.8325, 0.0002, 0.5408], ["Si", 0.6663, 0.1665, 0.5411], ["Si", 0.8324, 0.4996, 0.5398], ["Si", 0.9999, 0.8335, 0.5405], ["Si", 0.9998, 0.3326, 0.5399], ["C", 0.1667, 0.5, 0.5266], ["C", 0.3333, 0.8333, 0.5266], ["C", 0.1667, 1.0, 0.5266], ["C", 0.3333, 0.3333, 0.5266], ["C", 0.5, 0.6667, 0.5266], ["C", 0.5, 0.1667, 0.5266], ["C", 0.6667, 0.5, 0.5266], ["C", 0.8333, 0.8333, 0.5266], ["C", 0.6667, 1.0, 0.5266], ["C", 0.8333, 0.3333, 0.5266], ["C", 0.0, 0.6667, 0.5266], ["C", 0.0, 0.1667, 0.5266], ["Si", 0.1667, 0.5, 0.4855], ["Si", 0.3333, 0.8333, 0.4855], ["Si", 0.1667, 1.0, 0.4855], ["Si", 0.3333, 0.3333, 0.4855], ["Si", 0.5, 0.6667, 0.4855], ["Si", 0.5, 0.1667, 0.4855], ["Si", 0.6667, 0.5, 0.4855], ["Si", 0.8333, 0.8333, 0.4855], ["Si", 0.6667, 1.0, 0.4855], ["Si", 0.8333, 0.3333, 0.4855], ["Si", 0.0, 0.6667, 0.4855], ["Si", 0.0, 0.1667, 0.4855], ["C", 0.1667, 0.6667, 0.4718], ["C", 0.3333, 0.0, 0.4718], ["C", 0.1667, 0.1667, 0.4718], ["C", 0.3333, 0.5, 0.4718], ["C", 0.5, 0.8333, 0.4718], ["C", 0.5, 0.3333, 0.4718], ["C", 0.6667, 0.6667, 0.4718], ["C", 0.8333, 0.0, 0.4718], ["C", 0.6667, 0.1667, 0.4718], ["C", 0.8333, 0.5, 0.4718], ["C", 0.0, 0.8333, 0.4718], ["C", 0.0, 0.3333, 0.4718], ["Si", 0.1667, 0.6667, 0.4308], ["Si", 0.3333, 0.0, 0.4308], ["Si", 0.1667, 0.1667, 0.4308], ["Si", 0.3333, 0.5, 0.4308], ["Si", 0.5, 0.8333, 0.4308], ["Si", 0.5, 0.3333, 0.4308], ["Si", 0.6667, 0.6667, 0.4308], ["Si", 0.8333, 0.0, 0.4308], ["Si", 0.6667, 0.1667, 0.4308], ["Si", 0.8333, 0.5, 0.4308], ["Si", 0.0, 0.8333, 0.4308], ["Si", 0.0, 0.3333, 0.4308], ["C", 1.0, 0.5, 0.4173], ["C", 0.1667, 0.8333, 0.4173], ["C", 0.0, 0.0, 0.4173], ["C", 0.1667, 0.3333, 0.4173], ["C", 0.3333, 0.6667, 0.4173], ["C", 0.3333, 0.1667, 0.4173], ["C", 0.5, 0.5, 0.4173], ["C", 0.6667, 0.8333, 0.4173], ["C", 0.5, 1.0, 0.4173], ["C", 0.6667, 0.3333, 0.4173], ["C", 0.8333, 0.6667, 0.4173], ["C", 0.8333, 0.1667, 0.4173], ["Si", 1.0, 0.5, 0.3762], ["Si", 0.1667, 0.8333, 0.3762], ["Si", 0.0, 0.0, 0.3762], ["Si", 0.1667, 0.3333, 0.3762], ["Si", 0.3333, 0.6667, 0.3762], ["Si", 0.3333, 0.1667, 0.3762], ["Si", 0.5, 0.5, 0.3762], ["Si", 0.6667, 0.8333, 0.3762], ["Si", 0.5, 1.0, 0.3762], ["Si", 0.6667, 0.3333, 0.3762], ["Si", 0.8333, 0.6667, 0.3762], ["Si", 0.8333, 0.1667, 0.3762], ["C", 0.1667, 0.6667, 0.3625], ["C", 0.3333, 0.0, 0.3625], ["C", 0.1667, 0.1667, 0.3625], ["C", 0.3333, 0.5, 0.3625], ["C", 0.5, 0.8333, 0.3625], ["C", 0.5, 0.3333, 0.3625], ["C", 0.6667, 0.6667, 0.3625], ["C", 0.8333, 0.0, 0.3625], ["C", 0.6667, 0.1667, 0.3625], ["C", 0.8333, 0.5, 0.3625], ["C", 0.0, 0.8333, 0.3625], ["C", 0.0, 0.3333, 0.3625], ["H", 0.1667, 0.6667, 0.3393], ["H", 0.3333, 0.0, 0.3393], ["H", 0.1667, 0.1667, 0.3393], ["H", 0.3333, 0.5, 0.3393], ["H", 0.5, 0.8333, 0.3393], ["H", 0.5, 0.3333, 0.3393], ["H", 0.6667, 0.6667, 0.3393], ["H", 0.8333, 0.0, 0.3393], ["H", 0.6667, 0.1667, 0.3393], ["H", 0.8333, 0.5, 0.3393], ["H", 0.0, 0.8333, 0.3393], ["H", 0.0, 0.3333, 0.3393], ["Si", 0.0028, 0.503, 0.9979], ["Si", 0.1677, 0.8361, 0.9991], ["Si", 0.0018, 0.9999, 0.0005], ["Si", 0.1674, 0.3327, 0.0003], ["Si", 0.3366, 0.6672, 1.0], ["Si", 0.3327, 0.1647, 0.0013], ["Si", 0.4999, 0.4982, 0.0013], ["Si", 0.6606, 0.8293, 0.0006], ["Si", 0.5015, 0.0042, 0.9992], ["Si", 0.6686, 0.3346, 0.9997], ["Si", 0.8327, 0.6715, 0.9982], ["Si", 0.8353, 0.1667, 0.998], ["C", 0.1695, 0.6693, 0.0124], ["C", 0.333, 0.9995, 0.0137], ["C", 0.1664, 0.1663, 0.014], ["C", 0.3332, 0.5, 0.0137], ["C", 0.4989, 0.8352, 0.0133], ["C", 0.4994, 0.3322, 0.014], ["C", 0.6652, 0.6656, 0.014], ["C", 0.8323, 0.9975, 0.0125], ["C", 0.6701, 0.1676, 0.0132], ["C", 0.8359, 0.5042, 0.0118], ["C", 0.0019, 0.8344, 0.0132], ["C", 0.0009, 0.3347, 0.0124], ["Si", 0.1672, 0.6673, 0.0541], ["Si", 0.3331, 0.9996, 0.0546], ["Si", 0.1663, 0.1662, 0.0549], ["Si", 0.3329, 0.5, 0.0548], ["Si", 0.4996, 0.8338, 0.0545], ["Si", 0.4999, 0.333, 0.0548], ["Si", 0.6666, 0.6661, 0.0547], ["Si", 0.8329, 0.9994, 0.0542], ["Si", 0.6677, 0.1667, 0.0541], ["Si", 0.834, 0.501, 0.0537], ["Si", 0.0004, 0.8334, 0.0544], ["Si", 0.9997, 0.3337, 0.0539], ["C", 0.1667, 0.5, 0.0682], ["C", 0.3333, 0.8333, 0.0682], ["C", 0.1667, 1.0, 0.0682], ["C", 0.3333, 0.3333, 0.0682], ["C", 0.5, 0.6667, 0.0682], ["C", 0.5, 0.1667, 0.0682], ["C", 0.6667, 0.5, 0.0682], ["C", 0.8333, 0.8333, 0.0682], ["C", 0.6667, 1.0, 0.0682], ["C", 0.8333, 0.3333, 0.0682], ["C", 0.0, 0.6667, 0.0682], ["C", 0.0, 0.1667, 0.0682], ["Si", 0.1667, 0.5, 0.1093], ["Si", 0.3333, 0.8333, 0.1093], ["Si", 0.1667, 1.0, 0.1093], ["Si", 0.3333, 0.3333, 0.1093], ["Si", 0.5, 0.6667, 0.1093], ["Si", 0.5, 0.1667, 0.1093], ["Si", 0.6667, 0.5, 0.1093], ["Si", 0.8333, 0.8333, 0.1093], ["Si", 0.6667, 1.0, 0.1093], ["Si", 0.8333, 0.3333, 0.1093], ["Si", 0.0, 0.6667, 0.1093], ["Si", 0.0, 0.1667, 0.1093], ["C", 0.1667, 0.6667, 0.123], ["C", 0.3333, 0.0, 0.123], ["C", 0.1667, 0.1667, 0.123], ["C", 0.3333, 0.5, 0.123], ["C", 0.5, 0.8333, 0.123], ["C", 0.5, 0.3333, 0.123], ["C", 0.6667, 0.6667, 0.123], ["C", 0.8333, 0.0, 0.123], ["C", 0.6667, 0.1667, 0.123], ["C", 0.8333, 0.5, 0.123], ["C", 0.0, 0.8333, 0.123], ["C", 0.0, 0.3333, 0.123], ["Si", 0.1667, 0.6667, 0.164], ["Si", 0.3333, 0.0, 0.164], ["Si", 0.1667, 0.1667, 0.164], ["Si", 0.3333, 0.5, 0.164], ["Si", 0.5, 0.8333, 0.164], ["Si", 0.5, 0.3333, 0.164], ["Si", 0.6667, 0.6667, 0.164], ["Si", 0.8333, 0.0, 0.164], ["Si", 0.6667, 0.1667, 0.164], ["Si", 0.8333, 0.5, 0.164], ["Si", 0.0, 0.8333, 0.164], ["Si", 0.0, 0.3333, 0.164], ["C", 1.0, 0.5, 0.1775], ["C", 0.1667, 0.8333, 0.1775], ["C", 0.0, 0.0, 0.1775], ["C", 0.1667, 0.3333, 0.1775], ["C", 0.3333, 0.6667, 0.1775], ["C", 0.3333, 0.1667, 0.1775], ["C", 0.5, 0.5, 0.1775], ["C", 0.6667, 0.8333, 0.1775], ["C", 0.5, 1.0, 0.1775], ["C", 0.6667, 0.3333, 0.1775], ["C", 0.8333, 0.6667, 0.1775], ["C", 0.8333, 0.1667, 0.1775], ["Si", 1.0, 0.5, 0.2186], ["Si", 0.1667, 0.8333, 0.2186], ["Si", 0.0, 0.0, 0.2186], ["Si", 0.1667, 0.3333, 0.2186], ["Si", 0.3333, 0.6667, 0.2186], ["Si", 0.3333, 0.1667, 0.2186], ["Si", 0.5, 0.5, 0.2186], ["Si", 0.6667, 0.8333, 0.2186], ["Si", 0.5, 1.0, 0.2186], ["Si", 0.6667, 0.3333, 0.2186], ["Si", 0.8333, 0.6667, 0.2186], ["Si", 0.8333, 0.1667, 0.2186], ["C", 0.1667, 0.6667, 0.2323], ["C", 0.3333, 0.0, 0.2323], ["C", 0.1667, 0.1667, 0.2323], ["C", 0.3333, 0.5, 0.2323], ["C", 0.5, 0.8333, 0.2323], ["C", 0.5, 0.3333, 0.2323], ["C", 0.6667, 0.6667, 0.2323], ["C", 0.8333, 0.0, 0.2323], ["C", 0.6667, 0.1667, 0.2323], ["C", 0.8333, 0.5, 0.2323], ["C", 0.0, 0.8333, 0.2323], ["C", 0.0, 0.3333, 0.2323], ["H", 0.1667, 0.6667, 0.2555], ["H", 0.3333, 0.0, 0.2555], ["H", 0.1667, 0.1667, 0.2555], ["H", 0.3333, 0.5, 0.2555], ["H", 0.5, 0.8333, 0.2555], ["H", 0.5, 0.3333, 0.2555], ["H", 0.6667, 0.6667, 0.2555], ["H", 0.8333, 0.0, 0.2555], ["H", 0.6667, 0.1667, 0.2555], ["H", 0.8333, 0.5, 0.2555], ["H", 0.0, 0.8333, 0.2555], ["H", 0.0, 0.3333, 0.2555], ["O", 0.1728, 0.1672, 0.918], ["Nb", 0.3683, 0.6305, 0.8416], ["Ga", 0.0049, 0.1648, 0.6514], ["Nb", 0.2628, 0.3247, 0.8822], ["Nb", 0.0934, 0.1609, 0.8098], ["O", 0.4614, 0.7454, 0.8709], ["O", 0.3284, 0.1583, 0.965], ["O", 0.4783, 0.3295, 0.6796], ["O", 0.1501, 0.1847, 0.6811], ["O", 0.4261, 0.7758, 0.8075], ["O", 0.4173, 0.9635, 0.8527], ["O", 0.6634, 0.2134, 0.9125], ["O", 0.4727, 0.2878, 0.9199], ["O", 0.8655, 0.7178, 0.7536], ["O", 0.1671, 0.8351, 0.9621], ["Nb", 0.7711, 0.1352, 0.7714], ["O", 0.82, 0.6567, 0.6298], ["O", 0.2796, 0.9997, 0.6793], ["Ga", 0.6208, 0.3449, 0.8945], ["O", 0.565, 0.9441, 0.9102], ["O", 0.6294, 0.7137, 0.7734], ["O", 0.2294, 0.4546, 0.8624], ["O", 0.9322, 0.563, 0.6762], ["Ga", 0.0155, 0.1783, 0.9418], ["Ga", 0.5029, 0.4752, 0.7047], ["O", 0.3333, 0.1613, 0.6293], ["O", 0.5811, 0.9676, 0.7713], ["O", 0.3198, 0.994, 0.9124], ["O", 0.8431, 0.9938, 0.9186], ["Ga", 0.2413, 0.4835, 0.6554], ["Ga", 0.3059, 0.1741, 0.6669], ["O", 0.3623, 0.6656, 0.7431], ["O", 0.3261, 0.9912, 0.7944], ["Ga", 0.9757, 0.7262, 0.6553], ["O", 0.8523, 0.163, 0.9628], ["O", 0.9234, 0.1675, 0.7996], ["Nb", 0.8841, 0.3821, 0.6614], ["O", 0.4973, 0.0132, 0.9642], ["Ga", 0.3431, 0.3215, 0.9432], ["O", 0.7454, 0.2793, 0.6896], ["Nb", 0.4604, 0.9774, 0.8126], ["O", 0.7809, 0.1507, 0.865], ["Ga", 0.3288, 0.889, 0.6545], ["O", 0.3414, 0.6645, 0.963], ["O", 0.8323, 0.701, 0.9637], ["O", 0.6813, 0.8328, 0.6335], ["Ga", 0.4968, 0.7696, 0.7704], ["O", 0.4842, 0.9849, 0.6319], ["Nb", 0.6651, 0.5672, 0.7632], ["O", 0.9932, 0.4973, 0.6274], ["Ga", 0.8136, 0.8484, 0.9456], ["O", 0.9247, 0.8297, 0.6793], ["O", 0.6517, 0.1507, 0.8098], ["Nb", 0.0546, 0.8549, 0.7639], ["O", 0.8569, 0.1943, 0.632], ["O", 0.4506, 0.4742, 0.7441], ["O", 0.479, 0.5583, 0.8264], ["O", 0.049, 0.7144, 0.791], ["Ga", 0.5245, 0.1746, 0.9446], ["O", 0.4881, 0.494, 0.6291], ["O", 0.7721, 0.2881, 0.7543], ["O", 0.1854, 0.8502, 0.7388], ["Nb", 0.0223, 0.1353, 0.7166], ["Ga", 0.4861, 0.6342, 0.9408], ["O", 0.4861, 0.4914, 0.9653], ["Ga", 0.1778, 0.6714, 0.946], ["O", 0.049, 0.3695, 0.673], ["O", 0.9084, 0.4152, 0.8215], ["O", 0.6552, 0.4518, 0.7291], ["O", 0.0549, 0.9819, 0.795], ["Ga", 0.6489, 0.2758, 0.7226], ["O", 0.4342, 0.3697, 0.8666], ["Nb", 0.8072, 0.6897, 0.8958], ["O", 0.874, 0.0476, 0.6827], ["Ga", 0.424, 0.7086, 0.7048], ["O", 0.0694, 0.0194, 0.7366], ["O", 0.786, 0.5165, 0.9048], ["O", 0.1512, 0.8154, 0.6326], ["O", 0.9983, 0.0123, 0.6305], ["Nb", 0.3934, 0.8868, 0.8935], ["Ga", 0.6046, 0.4915, 0.8375], ["O", 0.7503, 0.656, 0.8573], ["O", 0.1752, 0.507, 0.7845], ["O", 0.1892, 0.6532, 0.8384], ["Ga", 0.755, 0.2698, 0.84], ["O", 0.4822, 0.115, 0.7303], ["Ga", 0.1574, 0.9777, 0.9324], ["O", 0.3503, 0.4655, 0.9163], ["O", 0.6232, 0.8132, 0.701], ["O", 0.6418, 0.811, 0.9647], ["O", 0.3111, 0.6492, 0.6326], ["O", 0.6532, 0.6089, 0.6791], ["Nb", 0.0737, 0.568, 0.8071], ["O", 0.9776, 0.2717, 0.9104], ["O", 0.1416, 0.1817, 0.8496], ["O", 0.6587, 0.6967, 0.917], ["Nb", 0.7856, 0.1301, 0.9049], ["O", 0.0054, 0.0018, 0.9632], ["O", 0.8479, 0.0808, 0.7412], ["Nb", 0.7529, 0.8312, 0.6716], ["O", 0.2458, 0.7113, 0.9093], ["O", 0.3607, 0.5293, 0.6878], ["Ga", 0.6158, 0.4683, 0.6507], ["O", 0.0242, 0.519, 0.9627], ["O", 0.686, 0.3569, 0.6324], ["Ga", 0.3369, 0.9598, 0.7145], ["O", 0.1284, 0.3158, 0.7329], ["O", 0.1699, 0.3265, 0.6295], ["O", 0.2372, 0.2993, 0.7884], ["O", 0.1755, 0.3187, 0.9645], ["O", 0.3511, 0.8178, 0.6903], ["O", 0.6505, 0.3501, 0.8546], ["Ga", 0.2698, 0.4462, 0.7577], ["O", 0.6593, 0.3306, 0.9652], ["O", 0.6589, 0.483, 0.7979], ["O", 0.9851, 0.8386, 0.9118]]}, "definitions": "The barrier for holes is the channel's valence edge less the insulator's, and that for electrons is the insulator's conduction edge less the channel's. By our own rule, the glass's valence edge passes over one filled level for every 20 anions, which in oxides usually puts it 0.2 to 0.7 eV under the highest, and with nitrogen can put it further. Its conduction edge passes over up to as many empty levels that are spread over fewer than ten atoms.", "run_times": ["r²SCAN and HSE06 on the channel's crystal (8 atoms): 8 s on 16 vCPUs (Intel Xeon).", "melt, quench and vibrations of the glass with PET-MAD, 6 runs (110 atoms): 2,118 to 2,703 s each on 4 vCPUs (AMD EPYC).", "r²SCAN relaxation of the glass in the DFT code, 6 runs (110 atoms): 186 to 774 s each on 16 vCPUs (AMD EPYC, Intel Xeon).", "levels of the glass in the DFT code, once with HSE06 and twice with dielectric-dependent PBE0, 6 runs (110 atoms): 382 to 676 s each on 16 vCPUs (AMD EPYC, Intel Xeon).", "melt and quench of the insulator on the channel with PET-MAD, 10 runs (284 atoms): 1,337 to 2,484 s each on 16 vCPUs (AMD EPYC).", "r²SCAN relaxation of the stack in the DFT code, 10 runs (380 atoms): 254 to 841 s each on 16 vCPUs (Intel Xeon)."]}